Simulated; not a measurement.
{"material": "amorphous SiO₂/largely crystalline HfO₂ with an oxide layer of 75% Y and 25% Li", "family": "dipole layers between amorphous silica and largely crystalline hafnia", "design": {"dopant": "Li", "codopant": "Y", "share": 75}, "added_cations_1e14_per_cm2": {"Li": 1.81, "Y": 5.44}, "method": "Learned potentials made this structure. NEP89 quenched the two films, and PET-MAD relaxed them, and then, with every mass set to 25 u, melted the middle of the stack at 5000 K, held it at 3200 K for 4.5 ps, cooled it to 1400 K in 9 ps and then to 100 K, and relaxed it. r²SCAN at 500 eV (PAW, Γ point, dipole correction) then relaxed it for up to 12 steps, towards 0.12 eV/Å. Atoms tagged 0 stayed where the potentials put them, and those tagged 2 moved as one body. The undoped stacks' and crystalline oxides' values were calculated beforehand in the DFT code, with the same PAW files. A threshold shift is the vacuum step of a blank, which is the same stack with a layer of HfO₂, less this stack's.", "check_against_measurements": "This method missed its check: for six elements, differences between mean shifts were 0.32 V off, where 0.25 was allowed and predicting no change gives 0.44. That supports a large change's direction, and not its size. The other quantities are unchecked. No measured shift was compared for Li. Measured with Y alone, in other stacks: −0.14 V for 0.1 nm of its oxide, and −0.22 V for 0.7 nm (Zheng et al., IEEE Transactions on Electron Devices, 2022).", "limits": "There is no silicon channel, gate metal or fixed charge, and the layer was put at the interface by hand. The potentials have no explicit long-range electrostatics. PET-MAD's energies favour large dipoles more than r²SCAN's do, so it probably exaggerates differences between layers. The slab's free faces can set its gap. The melt's height is fixed by an assumed volume for each oxide, which the added thickness mostly repeats.", "note": "This is one small glass. Its step scatters from glass to glass by 0.6 to 1.2 V, depending on the layer, so only the mean of many is a prediction. A state's shares are as the DFT code divides it among the atoms, and another division would give other shares.", "zero_of_the_shifts": "The blank only adds HfO₂ to HfO₂, which should shift nothing, yet its vacuum step lies 0.26 ± 0.05 V from that of the stack with no layer, for an unknown cause. So the zero of these shifts is unsure by about that much, and those from the blank were mostly more negative than the measured ones.", "threshold_shift_of_all_cells_V": {"mean": -0.529, "standard_error": 0.073, "cells": 128, "mean_from_the_stack_with_no_layer": -0.265}, "r2SCAN": {"vacuum_step_hafnia_less_silica_eV": -1.305, "slab_gap_eV": 4.48, "highest_filled_state_shares": {"O": 0.95, "Si": 0.0, "Hf": 0.05, "Li": 0.0, "Y": 0.0}, "lowest_empty_state_shares": {"O": 0.41, "Si": 0.0, "Hf": 0.56, "Li": 0.0, "Y": 0.02}, "threshold_shift_V": -0.22, "largest_force_left_eV_per_angstrom": 0.09, "dopants": {"Li": {"effective_coordination_number": 3.17, "oxygen_bond_angstrom": 1.979, "share_of_its_oxygens_on_Si": 0.67, "share_of_its_oxygens_on_Hf": 0.33}, "Y": {"effective_coordination_number": 4.97, "oxygen_bond_angstrom": 2.225, "share_of_its_oxygens_on_Si": 0.58, "share_of_its_oxygens_on_Hf": 0.5}}, "Si_O_Si_bridges": 40, "oxygens_on_one_Si": 16, "O_O_bonds": 0}, "structure_from_the_learned_potentials": {"cell_angstrom": [10.5, 10.5, 29.0], "elements": "O Si Si O O O Si O O O O Si O Si Si O Si Si O O O Si Si O O O O O O O O O Si O O O Si Si O O O Si O O O O Si O Si O Si O O O O Si O O Si Si O O Si Si O O Si O Si O O O Hf O O Hf O O Hf O O O Hf Hf Hf O O Hf O O Hf O O Hf O O O Hf O O O O O O Hf Hf O O O O O O O O O O O Hf Hf O O O O O O Hf Hf O O Hf O O Hf Hf Hf O O O O Hf O Hf Hf Hf O O Li O Y O Y Y Y O O Y Y O O O Li O", "tags": "110111100111101011111011101101111001010000000011000001100111110010010000122122112221122122111222111111122111211212221221112122122211222221111221111111111111111111", "positions_angstrom": [[1.525, 2.607, 9.813], [1.975, 8.36, 9.587], [0.545, 3.571, 9.006], [10.377, 2.412, 12.656], [10.258, 4.386, 10.195], [7.72, 2.4, 12.049], [4.506, 4.494, 13.451], [4.433, 6.752, 5.419], [5.133, 9.379, 5.915], [7.366, 9.775, 9.889], [4.849, 5.49, 9.648], [9.473, 5.542, 10.997], [8.537, 0.382, 13.115], [8.955, 9.348, 7.056], [4.006, 10.075, 11.254], [5.259, 4.156, 5.475], [0.551, 7.778, 12.209], [9.374, 9.706, 13.926], [1.874, 7.777, 13.095], [2.432, 1.775, 14.429], [7.588, 3.606, 16.135], [8.358, 6.497, 8.309], [1.679, 6.823, 16.308], [5.758, 3.946, 12.541], [4.941, 6.009, 13.857], [4.256, 7.725, 7.856], [8.327, 4.964, 12.048], [0.022, 6.249, 11.979], [6.817, 6.023, 8.233], [3.159, 0.619, 12.282], [9.767, 8.543, 12.858], [8.321, 9.21, 15.052], [6.227, 0.41, 9.459], [9.848, 2.943, 8.032], [9.446, 10.3, 8.27], [3.051, 9.503, 10.071], [4.066, 5.213, 5.853], [3.585, 0.732, 13.952], [5.896, 3.523, 7.885], [5.955, 1.586, 5.96], [10.474, 4.151, 5.742], [6.244, 3.152, 6.339], [1.408, 8.662, 8.093], [2.59, 8.597, 5.852], [10.284, 9.016, 6.13], [8.441, 7.936, 7.629], [7.149, 3.886, 11.725], [9.519, 0.863, 10.72], [6.064, 0.06, 6.573], [7.864, 3.404, 6.153], [1.165, 8.214, 6.56], [2.559, 4.74, 5.405], [1.379, 4.453, 7.909], [7.433, 1.508, 9.179], [5.128, 1.019, 14.17], [1.242, 4.994, 6.357], [0.971, 6.608, 6.388], [2.614, 6.838, 9.544], [9.137, 1.564, 12.155], [8.586, 0.36, 9.511], [5.128, 0.606, 10.621], [6.94, 4.061, 10.147], [9.262, 3.897, 6.817], [3.867, 6.323, 8.646], [0.801, 8.378, 10.697], [5.434, 0.229, 8.073], [4.122, 8.143, 6.258], [8.835, 6.524, 9.865], [6.134, 4.733, 8.947], [9.126, 5.378, 7.459], [7.634, 10.082, 6.416], [3.843, 5.244, 7.452], [3.873, 2.502, 18.355], [5.668, 7.646, 21.778], [5.667, 10.369, 21.584], [0.537, 2.469, 17.97], [9.168, 7.645, 21.776], [7.42, 5.159, 23.539], [10.434, 7.451, 18.481], [2.435, 3.77, 17.605], [9.17, 10.368, 21.585], [0.417, 2.718, 23.589], [9.168, 3.866, 23.166], [8.958, 4.547, 19.573], [7.164, 2.405, 17.698], [3.917, 5.16, 23.539], [9.166, 2.395, 21.776], [4.315, 7.836, 17.807], [3.917, 7.968, 23.591], [7.417, 2.718, 23.594], [9.209, 10.48, 19.028], [10.357, 0.509, 17.483], [8.722, 8.529, 18.271], [9.169, 9.115, 23.168], [0.418, 7.967, 23.591], [0.419, 10.41, 23.542], [3.201, 7.219, 15.975], [2.188, 5.072, 19.453], [5.312, 1.183, 17.721], [1.028, 5.687, 15.381], [7.445, 6.048, 19.954], [0.394, 9.124, 19.494], [2.83, 9.173, 18.11], [0.417, 5.16, 23.539], [2.168, 3.865, 23.166], [7.479, 8.437, 16.603], [3.882, 6.434, 19.799], [3.276, 9.885, 14.827], [7.418, 10.408, 23.542], [3.876, 3.831, 19.823], [9.442, 5.649, 17.938], [9.17, 5.119, 21.582], [7.569, 0.241, 17.663], [2.169, 10.368, 21.584], [5.668, 5.12, 21.583], [5.668, 2.394, 21.779], [7.503, 0.934, 19.983], [5.668, 3.866, 23.166], [7.417, 6.53, 22.066], [5.501, 6.215, 17.738], [5.397, 3.69, 17.672], [0.475, 6.34, 20.031], [2.168, 2.394, 21.777], [9.063, 2.697, 18.392], [3.918, 2.718, 23.592], [3.918, 1.279, 22.067], [5.655, 5.101, 19.438], [7.418, 7.967, 23.593], [2.167, 5.119, 21.583], [2.168, 9.115, 23.167], [0.532, 3.86, 19.493], [5.713, 8.712, 18.921], [0.417, 6.53, 22.065], [5.669, 9.116, 23.168], [0.416, 1.279, 22.066], [2.167, 7.646, 21.775], [3.918, 10.409, 23.542], [3.921, 0.93, 19.895], [4.663, 8.982, 12.179], [2.005, 10.381, 19.481], [1.792, 6.398, 17.898], [7.417, 1.28, 22.068], [3.917, 6.53, 22.065], [5.819, 0.055, 19.374], [7.114, 3.614, 19.417], [3.02, 4.154, 12.881], [5.232, 0.048, 15.853], [0.226, 3.206, 16.149], [9.352, 4.952, 15.894], [4.438, 3.844, 14.966], [5.954, 5.133, 15.942], [2.199, 3.744, 15.275], [1.447, 10.187, 16.12], [2.276, 1.236, 17.853], [7.725, 6.566, 15.922], [3.842, 7.919, 13.851], [1.856, 2.512, 11.899], [5.502, 8.636, 16.286], [0.196, 10.344, 14.506], [0.614, 8.052, 16.527], [6.601, 1.008, 13.119], [0.426, 1.156, 19.897]]}, "structure_after_r2SCAN": {"cell_angstrom": [10.5, 10.5, 29.0], "elements": "O Si Si O O O Si O O O O Si O Si Si O Si Si O O O Si Si O O O O O O O O O Si O O O Si Si O O O Si O O O O Si O Si O Si O O O O Si O O Si Si O O Si Si O O Si O Si O O O Hf O O Hf O O Hf O O O Hf Hf Hf O O Hf O O Hf O O Hf O O O Hf O O O O O O Hf Hf O O O O O O O O O O O Hf Hf O O O O O O Hf Hf O O Hf O O Hf Hf Hf O O O O Hf O Hf Hf Hf O O Li O Y O Y Y Y O O Y Y O O O Li O", "tags": "110111100111101011111011101101111001010000000011000001100111110010010000122122112221122122111222111111122111211212221221112122122211222221111221111111111111111111", "positions_angstrom": [[1.532, 2.58, 9.765], [2.002, 8.37, 9.57], [0.545, 3.571, 9.006], [10.44, 2.416, 12.627], [10.26, 4.369, 10.194], [7.801, 2.411, 12.001], [4.531, 4.452, 13.307], [4.433, 6.752, 5.419], [5.133, 9.379, 5.915], [7.383, 9.788, 9.886], [4.846, 5.479, 9.65], [9.51, 5.554, 10.984], [8.579, 0.38, 13.062], [8.955, 9.348, 7.056], [4.066, 10.047, 11.178], [5.259, 4.156, 5.475], [0.602, 7.774, 12.188], [9.4, 9.679, 13.851], [1.92, 7.789, 13.084], [2.491, 1.719, 14.331], [7.653, 3.534, 15.922], [8.358, 6.497, 8.309], [1.73, 6.759, 16.107], [5.808, 3.872, 12.462], [4.993, 5.963, 13.682], [4.256, 7.725, 7.856], [8.363, 4.981, 12.042], [0.097, 6.241, 11.937], [6.817, 6.023, 8.233], [3.204, 0.551, 12.216], [9.78, 8.497, 12.806], [8.338, 9.184, 14.961], [6.257, 0.423, 9.439], [9.848, 2.943, 8.032], [9.446, 10.3, 8.27], [3.099, 9.51, 9.994], [4.066, 5.213, 5.853], [3.661, 0.702, 13.86], [5.896, 3.523, 7.885], [5.955, 1.586, 5.96], [10.474, 4.151, 5.742], [6.244, 3.152, 6.339], [1.408, 8.662, 8.093], [2.59, 8.597, 5.852], [10.284, 9.016, 6.13], [8.441, 7.936, 7.629], [7.213, 3.884, 11.678], [9.568, 0.865, 10.691], [6.064, 0.06, 6.573], [7.864, 3.404, 6.153], [1.165, 8.214, 6.56], [2.559, 4.74, 5.405], [1.379, 4.453, 7.909], [7.458, 1.522, 9.161], [5.2, 1.01, 14.062], [1.242, 4.994, 6.357], [0.971, 6.608, 6.388], [2.622, 6.84, 9.55], [9.203, 1.564, 12.125], [8.602, 0.368, 9.506], [5.157, 0.637, 10.594], [7.004, 4.079, 10.109], [9.262, 3.897, 6.817], [3.867, 6.323, 8.646], [0.85, 8.417, 10.697], [5.434, 0.229, 8.073], [4.122, 8.143, 6.258], [8.864, 6.533, 9.856], [6.134, 4.733, 8.947], [9.126, 5.378, 7.459], [7.634, 10.082, 6.416], [3.843, 5.244, 7.452], [3.942, 2.434, 18.147], [5.75, 7.572, 21.562], [5.749, 10.295, 21.368], [0.585, 2.39, 17.772], [9.25, 7.572, 21.56], [7.502, 5.086, 23.323], [10.493, 7.38, 18.283], [2.494, 3.7, 17.417], [9.252, 10.295, 21.368], [0.499, 2.645, 23.373], [9.25, 3.793, 22.95], [9.033, 4.468, 19.362], [7.231, 2.332, 17.478], [3.999, 5.086, 23.323], [9.248, 2.321, 21.56], [4.349, 7.706, 17.664], [3.999, 7.894, 23.375], [7.499, 2.644, 23.378], [9.272, 10.383, 18.846], [10.413, 0.422, 17.306], [8.769, 8.438, 18.118], [9.251, 9.042, 22.952], [0.5, 7.894, 23.374], [0.501, 10.336, 23.325], [3.268, 7.111, 15.808], [2.243, 4.984, 19.238], [5.378, 1.114, 17.509], [1.058, 5.636, 15.181], [7.526, 5.963, 19.74], [0.468, 9.048, 19.29], [2.899, 9.077, 17.948], [0.499, 5.086, 23.323], [2.25, 3.792, 22.949], [7.491, 8.343, 16.472], [3.949, 6.376, 19.546], [3.387, 9.85, 14.733], [7.5, 10.335, 23.325], [3.947, 3.758, 19.616], [9.513, 5.565, 17.732], [9.252, 5.046, 21.365], [7.614, 0.141, 17.483], [2.251, 10.295, 21.368], [5.75, 5.046, 21.367], [5.75, 2.321, 21.562], [7.573, 0.859, 19.778], [5.75, 3.792, 22.95], [7.499, 6.457, 21.849], [5.639, 6.152, 17.549], [5.473, 3.623, 17.472], [0.549, 6.261, 19.817], [2.25, 2.32, 21.56], [9.118, 2.615, 18.187], [4.0, 2.645, 23.376], [4.0, 1.206, 21.851], [5.744, 5.005, 19.225], [7.5, 7.894, 23.377], [2.249, 5.046, 21.366], [2.25, 9.042, 22.95], [0.598, 3.777, 19.296], [5.77, 8.641, 18.71], [0.499, 6.456, 21.849], [5.751, 9.042, 22.952], [0.498, 1.206, 21.85], [2.249, 7.572, 21.558], [4.0, 10.336, 23.326], [3.996, 0.87, 19.683], [4.748, 8.926, 12.046], [2.071, 10.313, 19.284], [1.836, 6.308, 17.69], [7.499, 1.206, 21.851], [3.999, 6.457, 21.849], [5.892, -0.019, 19.157], [7.187, 3.53, 19.208], [3.062, 4.099, 12.716], [5.261, -0.06, 15.728], [0.268, 3.144, 15.97], [9.402, 4.896, 15.675], [4.444, 3.827, 14.828], [6.027, 5.076, 15.743], [2.223, 3.71, 15.115], [1.522, 10.116, 15.96], [2.334, 1.161, 17.649], [7.798, 6.501, 15.728], [3.951, 7.888, 13.738], [1.905, 2.431, 11.815], [5.53, 8.517, 16.091], [0.242, 10.319, 14.378], [0.677, 7.993, 16.344], [6.679, 1.022, 13.034], [0.498, 1.082, 19.696]]}, "run_times": ["melt and quench of 2 cells with the learned potential PET-MAD, 64 runs (162 atoms): 1,920 to 5,790 s each on 4 vCPUs (AMD EPYC, Intel Xeon).", "r²SCAN relaxation, 128 runs (162 atoms): 92 to 1,271 s each on 16 vCPUs (AMD EPYC, Intel Xeon).", "HSE06 single point, 4 runs (162 atoms): 438 to 804 s each on 16 vCPUs (AMD EPYC, Intel Xeon)."]}